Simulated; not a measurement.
{"reaction": "[V(OEt)4]2 → 2 V(OEt)4", "what": "Splitting the dimer of tetraethoxovanadium, in the gas", "ligands": {"OEt": "ethoxo"}, "about": "Each species is calculated as one uncharged molecule in vacuum, in its lowest form found, whatever its form in a real solid, liquid or vapour. Molecules are chosen to fill series, and some have never been made.", "series": ["Splitting the dimer of M(OEt)4, in the gas", "Splitting the dimer of VZ4, in the gas"], "method": {"program": "The DFT code, in Gaussian basis sets, with all electrons and scalar relativity (X2C).", "structures": "Shapes, conformers and spins were searched with the learned potential OrbMol-v2. The lowest few of each spin were then relaxed in PBE0-D3(BJ), which also gave the harmonic vibrations. That used x2c-TZVPPall on C and H, and the energies' basis on other atoms.", "energies": "Single points on those structures, each with a search for lower electronic states, in x2c-TZVPPall (quadruple zeta from K on) with added diffuse functions, and with no counterpoise correction. Open shells are unrestricted, and so is a singlet where that lowers it. Each species has the spin that is lowest in ωB97M-V, which is the main method. ωB97M(2) is a double hybrid. Its second-order term can fail badly for a partly filled d shell, above all in the first row.", "thermal_terms": "An ideal gas at 1 bar, of rigid rotors with PBE0-D3(BJ)'s unscaled harmonic vibrations. The entropy of modes under about 100 cm⁻¹ is damped by Grimme's formula. Only one conformer counts, so entropies and free energies of floppy molecules are rough. All the methods share these terms, and the spin–orbit shift.", "charges_and_bond_orders": "Intrinsic charges and spin populations come from the DFT code's own form of intrinsic atomic orbitals, and bond orders are Wiberg–Mayer indices in similar orbitals.", "spin_orbit_coupling": "Only degenerate radicals' first-order lowering is counted, from their PBE0 orbitals, or for a free atom from the DFT code's built-in PBE atom."}, "check_against_measurements": "This reaction counts as unchecked, as the check had too few cases like it. On 20 measured enthalpies of splitting dimers (halides of Li, Na, K, Al, Ga, In, Sn and Fe, and Al2Me6), ωB97M-V is off by a mean of 5 kJ/mol (3.1%), and passes the marks that were set beforehand.", "check_of_the_search": "Of 139 random reactions that were searched again, with 2.5 times the effort and other random starts, 0 of 263 species and 2 of 32 saddles came out over 4 kJ/mol lower. The largest fall in a barrier was 41 kJ/mol (13%). The reaction enthalpies moved by a mean of 0.1 kJ/mol (0.04%). That leaves out 1 whose repeat hadn't ended.", "doubts": ["Some of these results are doubtful; see the notes after them."], "products_less_reactants": {"enthalpy_at_298_K_kJ_per_mol": {"ωB97M-V": 122.5, "PBE0-D3(BJ)": 106.6, "r²SCAN-D4": 114.4, "ωB97M(2)": 129.1}, "agreement": "The 4 values agree on its sign. They span 23 kJ/mol, or 18% of ωB97M-V's.", "its_parts_kJ_per_mol": {"ωB97M-V electronic energy": 129.4, "spin–orbit shift": 0.0, "PBE0-D3(BJ) zero-point energy": -9.8, "heating to 298 K": 2.9}, "PBE0-D3(BJ)_entropy_at_298_K_J_per_mol_K": 257, "ωB97M-V_Gibbs_energy_at_1_bar_kJ_per_mol": {"298 K": 46, "500 K": -4, "700 K": -52}, "D3(BJ)_dispersion's_part_of_PBE0's_value_kJ_per_mol": 52.1}, "ceilings_on_the_rate": {"method": "A rough ceiling, as no path was searched: the equilibrium constant, times the rate at which the two products would rejoin if every collision of hard spheres 5 Å across did so, and at most kT/h. A barrier to rejoining, a change of spin or the need to line up makes the real rate lower, perhaps by powers of ten. It's the forward rate alone, in the high-pressure limit, so a small molecule at a reactor's pressure can be far slower, and a surface far faster. The rates aren't checked against measurements, and an error of 10 kJ/mol changes one 8-fold at 300 °C. The methods share their entropies, whose error can be tenfold too, and isn't in the spread.", "200 °C": {"log10_of_the_rate_per_s": {"ωB97M-V": 9.0, "PBE0-D3(BJ)": 10.7, "r²SCAN-D4": 9.9, "ωB97M(2)": 8.2}, "spread_across_methods_in_powers_of_ten": 2.5, "in_ωB97M-V": {"set_by": "the products' parting", "ΔH_kJ_per_mol": 120, "log10_of_the_prefactor_of_exp(−ΔH/RT)_per_s": 22.2}}, "300 °C": {"log10_of_the_rate_per_s": {"ωB97M-V": 11.2, "PBE0-D3(BJ)": 12.6, "r²SCAN-D4": 11.9, "ωB97M(2)": 10.6}, "spread_across_methods_in_powers_of_ten": 2.1, "in_ωB97M-V": {"set_by": "the products' parting", "ΔH_kJ_per_mol": 118, "log10_of_the_prefactor_of_exp(−ΔH/RT)_per_s": 22.0}}, "400 °C": {"log10_of_the_rate_per_s": {"ωB97M-V": 12.7, "PBE0-D3(BJ)": 13.1, "r²SCAN-D4": 13.1, "ωB97M(2)": 12.2}, "spread_across_methods_in_powers_of_ten": 0.9, "at the cap that kT/h sets": ["PBE0-D3(BJ)", "r²SCAN-D4"], "in_ωB97M-V": {"set_by": "the products' parting", "ΔH_kJ_per_mol": 117, "log10_of_the_prefactor_of_exp(−ΔH/RT)_per_s": 21.8}}}, "species": [{"species": "[V(OEt)4]2", "name": "tetraethoxovanadium dimer", "formula": "C16H40O8V2", "spin": "triplet", "⟨S²⟩_in_ωB97M-V": 2.014, "spins_tried": ["singlet", "triplet"], "electronic_energies_of_other_low_spins_over_this_one_kJ_per_mol": {"broken-symmetry singlet (a mixture of spins, with ⟨S²⟩ = 1.01 in ωB97M-V)": {"ωB97M-V": 0.3, "PBE0-D3(BJ)": 0.4, "r²SCAN-D4": 0.6, "ωB97M(2)": 0.3}}, "starts_relaxed": {"by the learned potential": 126, "by DFT, until clearly higher": 7}, "in_PBE0-D3(BJ)": {"bonds_to_the_centre": [{"ligand": "OEt", "count": 2, "binds": "bridging", "distances_Å": {"V–O": [1.889, 2.085]}, "sum_of_those_bonds'_orders": 0.9, "ligand's_intrinsic_charge_e": -0.41}, {"ligand": "OEt", "count": 2, "distances_Å": {"V–O": 1.804}, "bond_order": 0.89, "relaxed_force_constant_N_per_m": 320, "ligand's_intrinsic_charge_e": -0.39}, {"ligand": "OEt", "count": 4, "distances_Å": {"V–O": 1.77}, "bond_order": 0.95, "relaxed_force_constant_N_per_m": 340, "ligand's_intrinsic_charge_e": -0.36}], "angles_degrees": {"O–V–O": [75, 89, 92, 93, 96, 116, 119, 123, 167]}, "distance_between_the_centres_Å": 3.169, "bond_order_between_the_centres": 0.0, "centre's_charge_e": {"intrinsic": 1.51, "Bader": 2.2}, "centre's_intrinsic_spin_population": 1.05, "dipole_moment_D": 0.46, "highest_filled_level_eV": -6.38, "orbital_gap_eV": 4.45, "zero_point_energy_kJ_per_mol": 1489.0, "entropy_at_298_K_J_per_mol_K": 942, "strongest_harmonic_infrared_bands_[cm⁻¹,km/mol]": [[584, 386], [660, 308], [1090, 308], [1103, 285], [1143, 787]], "atoms_Å": "V 0.000 0.000 0.000; C 2.827 -1.693 2.116; C 2.043 -2.192 0.925; O 1.740 -1.149 0.012; H 3.031 -2.520 2.799; H 3.779 -1.270 1.794; H 2.260 -0.931 2.650; H 1.094 -2.626 1.253; H 2.610 -2.960 0.393; C -3.389 2.372 -0.189; C -2.628 1.092 0.073; O -1.263 1.277 -0.176; H -3.034 3.172 0.464; H -3.251 2.692 -1.223; H -4.457 2.229 -0.010; H -3.001 0.282 -0.569; H -2.788 0.766 1.110; C -1.492 -3.056 -2.306; C -0.707 -2.642 -1.083; O -0.900 -1.276 -0.834; H -2.558 -2.874 -2.160; H -1.165 -2.490 -3.180; H -1.346 -4.120 -2.509; H -1.037 -3.217 -0.209; H 0.359 -2.848 -1.228; C -1.292 0.204 3.762; C -0.409 0.903 2.754; O 0.026 0.002 1.772; H -2.183 -0.201 3.280; H -1.608 0.904 4.539; H -0.756 -0.619 4.236; H 0.472 1.321 3.256; H -0.938 1.738 2.280; V 2.983 -0.205 -1.052; C 0.095 1.437 -3.154; C 0.915 1.966 -2.001; O 1.239 0.953 -1.062; H -0.124 2.247 -3.854; H -0.849 1.027 -2.796; H 0.645 0.660 -3.684; H 1.857 2.380 -2.373; H 0.370 2.757 -1.478; C 6.404 -1.237 0.000; C 5.564 -1.386 -1.252; O 4.208 -1.525 -0.921; H 6.276 -2.105 0.649; H 6.104 -0.344 0.548; H 7.462 -1.151 -0.257; H 5.720 -0.518 -1.907; H 5.879 -2.275 -1.811; C 3.110 2.372 1.652; C 3.615 2.367 0.227; O 3.883 1.059 -0.202; H 3.837 1.906 2.319; H 2.175 1.815 1.723; H 2.932 3.395 1.991; H 4.549 2.935 0.150; H 2.885 2.847 -0.432; C 2.230 -2.308 -3.726; C 3.224 -1.169 -3.778; O 2.937 -0.178 -2.828; H 1.212 -1.938 -3.861; H 2.439 -3.036 -4.513; H 2.289 -2.819 -2.763; H 4.238 -1.551 -3.619; H 3.203 -0.692 -4.764"}}, {"species": "V(OEt)4", "name": "tetraethoxovanadium", "formula": "C8H20O4V", "spin": "doublet", "⟨S²⟩_in_ωB97M-V": 0.756, "starts_relaxed": {"by the learned potential": 56, "by DFT, until clearly higher": 2}, "in_PBE0-D3(BJ)": {"bonds_to_the_centre": [{"ligand": "OEt", "count": 2, "distances_Å": {"V–O": 1.778}, "bond_order": 0.93, "relaxed_force_constant_N_per_m": 381, "ligand's_intrinsic_charge_e": -0.38}, {"ligand": "OEt", "count": 2, "distances_Å": {"V–O": 1.763}, "bond_order": 0.95, "relaxed_force_constant_N_per_m": 390, "ligand's_intrinsic_charge_e": -0.36}], "angles_degrees": {"O–V–O": [102, 108, 110, 112, 114]}, "centre's_charge_e": {"intrinsic": 1.5, "Bader": 2.16}, "centre's_intrinsic_spin_population": 1.02, "dipole_moment_D": 1.73, "highest_filled_level_eV": -6.09, "orbital_gap_eV": 4.52, "zero_point_energy_kJ_per_mol": 739.6, "entropy_at_298_K_J_per_mol_K": 600, "strongest_harmonic_infrared_bands_[cm⁻¹,km/mol]": [[662, 179], [689, 303], [1096, 333], [1125, 219], [1132, 316]], "atoms_Å": "V 0.000 0.000 0.000; C 1.319 3.308 0.447; C 2.031 1.973 0.438; O 1.379 1.048 -0.402; H 0.316 3.199 0.865; H 1.865 4.029 1.059; H 1.235 3.707 -0.565; H 3.054 2.091 0.064; H 2.092 1.579 1.459; C -2.814 2.180 0.004; C -2.004 1.711 -1.184; O -1.407 0.455 -0.960; H -3.597 1.458 0.243; H -3.286 3.139 -0.217; H -2.179 2.304 0.883; H -2.646 1.609 -2.065; H -1.227 2.445 -1.431; C 2.755 -2.337 -0.206; C 1.459 -2.389 0.571; O 0.427 -1.709 -0.107; H 3.537 -2.884 0.324; H 3.082 -1.304 -0.339; H 2.626 -2.785 -1.192; H 1.133 -3.426 0.704; H 1.597 -1.962 1.573; C -1.474 0.632 3.778; C -1.286 -0.196 2.528; O -0.285 0.381 1.722; H -1.786 1.646 3.523; H -0.540 0.693 4.338; H -2.237 0.188 4.422; H -0.996 -1.221 2.791; H -2.232 -0.262 1.974"}}], "notes_on_the_results": {"doubts": ["In ωB97M-V the broken-symmetry singlet (a mixture of spins, with ⟨S²⟩ = 1.01 in ωB97M-V) of [V(OEt)4]2 is only 0 kJ/mol higher, which is too little to be sure of its spin."], "remarks": ["The dimer is bridged by 2 OEt."]}, "run_times": ["search over shapes, conformers and spins, with the learned potential OrbMol-v2, 2 runs (33 to 66 atoms): 872 to 2,301 s each on 4 vCPUs (AMD EPYC, Intel Xeon).", "PBE0-D3(BJ) relaxations and vibrations, in the DFT code (66 atoms): 1,396 s on one H200.", "single points in four functionals, with PBE0's charges and bond orders, in the DFT code, 2 runs (66 atoms): 116 to 133 s each on one H200.", "PBE0-D3(BJ) relaxations and vibrations, in the DFT code (33 atoms): 1,192 s on 16 vCPUs (AMD EPYC).", "single points in four functionals, with PBE0's charges and bond orders, in the DFT code (33 atoms): 398 s on 16 vCPUs (AMD EPYC)."]}